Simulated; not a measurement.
{"formula": "Pb3I4Br2", "space_group": "R-3m", "property": "refractive index and optical absorption", "method": {"name": "r²SCAN+rVV10 by independent particles, moved to HSE06's gap, without excitons, local fields, phonons or spin–orbit coupling", "program": "dft", "known_error": "In our tests on 54 crystals with direct gaps over 1.2 eV, it missed the refractive index measured below the gap by 3% on average, while Abbe numbers were about a quarter too high, and absorption near the edge was often only half the measured."}, "notes": ["Local fields would lower the index and the absorption most for light polarised perpendicular to its layers. In our tests on four layered semiconductors, that index less the one within the layers was 0.2 to 0.6 too high, so a large birefringence may be half the real one, and a small one many times too small or of the wrong sign. If p, d or f levels of Pb and I form a band edge, spin–orbit coupling mixes them, which can brighten a weak or forbidden transition, though not one that parity forbids, and can shrink the spread between polarisations.", "The onsets share the error of HSE06's gap. In our tests on ten halides of Tl or Pb, HSE06 without spin–orbit coupling missed the measured gap by 0.3 eV on average, either way.", "In our tests on five halides of Tl or Pb, HSE06's gap with the coupling was 0.4 to 1.0 eV narrower than the measured one.", "Coordinates of k are in the reciprocal axes of the conventional cell.", "The remaining notes are on the crystal's structure and ground state.", "Without spin–orbit coupling, the gap in r²SCAN+rVV10 of a halide of Tl or Pb is typically about 10% too narrow.", "With spin–orbit coupling a gap in r²SCAN+rVV10 is usually too narrow, so it needn't be nearer the real one than the gap without."], "caution": "Some of these results are doubtful; see the notes after them.", "values": {"refractive_index_at_long_wavelengths": 2.38, "electronic_permittivity": 5.66, "refractive_index_at_589_nm": 2.54, "refractive_index_at_589_nm_by_polarisation": {"across c": 2.57, "along c": 2.49}, "birefringence_at_long_wavelengths": 0.06, "birefringence_at_589_nm": 0.077, "abbe_number": 11, "onset_of_direct_absorption_at_1_per_μm_eV": 3.3, "onset_above_band_gap_eV": 0.4, "onset_of_direct_absorption_at_10_per_μm_eV": 3.8, "direct_absorption_at_589_nm_per_μm": 0, "efficiency_of_an_ideal_solar_cell_0.5_μm_thick_by_direct_absorption_percent": 2.8}, "structure": {"cell": {"a": 4.515, "c": 60.989}, "sites": [["Pb", "3a", 0, 0, 0], ["Pb", "6c", 0, 0, 0.4414], ["I", "6c", 0, 0, 0.1938], ["I", "6c", 0, 0, 0.3021], ["Br", "6c", 0, 0, 0.0821]], "relaxed_in": "r²SCAN+rVV10", "starting_structure": "a calculated one, made by putting other elements into a structure from the Materials Project or the Crystallography Open Database and relaxing it with the learned potential PET-OMat"}, "ground_state": {"method": "r²SCAN+rVV10", "program": "dft", "energy_above_hull_meV_per_atom": 16, "magnetic_order": "none"}, "notes_on_the_results": {"notes": ["Every transition is moved up by 0.40 eV, which makes the least direct gap 2.94 eV, as in HSE06. The band gap in HSE06 is 2.90 eV, and without phonons nothing is absorbed between the two.", "The transition across r²SCAN+rVV10's least direct gap, at the zone-boundary point k = (0, 0, 1.5), is weak: its Kane energy 2|p|²/m is 0.46 eV, as a mean over polarisations (0.00 across c and 1.4 along c). The first transition at that point whose mean Kane energy is 1 eV or more lies 0.84 eV higher.", "Direct absorption that is under 1 per μm, but can still matter in a thick piece, begins at the least direct gap of 2.94 eV.", "Some polarisation reaches 1 per μm at 3.11 eV, and at 3.37 eV all of them do, a spread of 0.26 eV. By axis, it is first reached at 3.37 eV across c and 3.11 eV along c. In between, the strongest absorption falls back to 1.3 per μm, at 3.20 eV.", "Up to 10 eV, the mean ε₂, smoothed by 0.1 eV, has peaks of 15 at 5.2 eV and 3.8 at 8.9 eV.", "Sunlight (AM1.5G) offers 2.5 mA/cm² above the band gap of 2.90 eV, of which a film 500 nm thick on a mirror, with no reflection at its front, absorbs 1.2. With only the radiative loss of a perfect absorber with that gap, a film's efficiency would be 2.8%.", "Spin–orbit coupling, which is left out, narrows the least direct gap by 0.82 eV, and may move the onsets by as much. The Abbe number would be lower, with the edge so near to blue light. A solar cell's efficiency could be far from this one."]}, "run_times": {"this_property": ["HSE06 single point with band energies (9 atoms, 25 k-points, bands at 2 k-points): 20 s on 16 vCPUs (Intel Xeon).", "r²SCAN+rVV10 single point with independent-particle optics (9 atoms, 49 k-points, 123 bands, k·p interpolation between the k-points): 68 s on 4 vCPUs (Intel Xeon).", "r²SCAN+rVV10 single point with independent-particle optics (9 atoms, 49 k-points, 1 k-point for the optics, 24 empty bands): 38 s on 4 vCPUs (Intel Xeon).", "Together these used 12 vCPU-minutes."]}}